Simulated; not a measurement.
{"formula": "Hf3N", "space_group": "R-3c", "property": "plasma frequency and Fermi velocity", "method": {"name": "r²SCAN", "program": "The DFT code and BoltzTraP2 26.3.1", "known_error": "In our tests on 28 metals, its plasma frequencies missed the measured ones by 13% in the median and were mostly too high, most of all in the magnets Fe and FeSn, at 1.7 and 2.6 times the measured."}, "notes": ["BoltzTraP2 interpolated the bands from 489 irreducible k-points. The sums over the Fermi surface are at 300 K, without spin–orbit coupling. The plasma frequency is Drude's, unscreened. All electrons are taken to have one mean free path λ, which isn't calculated. Correlations that make electrons heavier are left out."], "caution": "The crystal's structure or ground state is in some doubt; see the notes after the results.", "structure": {"cell": {"a": 5.561, "c": 15.535}, "sites": [["Hf", "18e", 0.3451, 0, 0.25], ["N", "6b", 0, 0, 0]], "relaxed_in": "r²SCAN", "starting_structure": "a calculated one, made by putting other elements into a structure from the Materials Project or the Crystallography Open Database and relaxing it with the learned potential PET-OMat"}, "values": {"plasma_frequency_eV": 2.98, "rms_fermi_velocity_1e5_m_per_s": 3.0, "resistivity_times_mean_free_path_1e-16_ohm_m2": 17.6, "lowest_plasma_frequency_eV": 2.57, "highest_plasma_frequency_eV": 3.66, "resistivity_times_mean_free_path_along_best_axis_1e-16_ohm_m2": 12.5, "resistivity_times_mean_free_path_along_worst_axis_1e-16_ohm_m2": 22.0}, "ground_state": {"method": "r²SCAN", "program": "dft", "energy_above_hull_meV_per_atom": 23, "magnetic_order": "none"}, "notes_on_the_results": {"notes": ["The plasma frequency is 2.57 eV in the ab plane and 3.66 along c, with a root mean square of 2.98. On their own k-mesh, these sums have 0.65 states per eV and atom at the Fermi level.", "The resistivity times λ is 22.0 × 10⁻¹⁶ Ω m² in the ab plane and 12.5 along c, with a harmonic mean of 17.6.", "The remaining notes are on the crystal's structure and ground state.", "The crystal lies 23 meV per atom above another structure of this formula, one from Alexandria in space group P6_322."]}, "run_times": {"this_property": ["r²SCAN single point with band energies (8 atoms, 7×7×7 k-mesh, bands at 72 k-points): 16 s on 4 vCPUs (AMD EPYC).", "r²SCAN single point with band energies, 4 runs (8 atoms, 7×7×7 k-mesh): from 10 s (bands at 189 k-points) to 19 s (bands at 489 k-points) on 16 vCPUs (AMD EPYC), summing to 55 s.", "BoltzTraP2, band interpolation and Boltzmann transport, 3 runs (8 atoms): from 4 s (6 bands, 189 irreducible k-points) to 5 s (5 bands, 72 irreducible k-points) on 4 vCPUs (AMD EPYC), summing to 13 s.", "Together these used 17 vCPU-minutes."]}}